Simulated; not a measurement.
{"formula": "Sr2Pd3AlGe4", "space_group": "P-4m2", "property": "Bader charges", "method": {"name": "r²SCAN, with Bader's analysis of the density", "program": "our DFT code", "known_error": "In our tests on over 100 crystals, our DFT code's and VASP's mean charges of an element differed by 0.01 e in the median, and by about 0.3 e at most, in perchlorates, where our DFT code's match a calculation with all the electrons."}, "notes": ["Sites are numbered by element in the order of the structure's list, and are given only where an element's atoms differ by 0.05 e or more.", "A Bader charge is not an oxidation state: in a salt it's usually smaller, and in an alloy it also counts how the atoms share the space.", "Our own script averages the atoms' charges, and gives any maximum of the density on a bond between two like atoms of a non-metal or metalloid to those atoms.", "Electrons between the atoms, as in an electride, count as an atom's unless the density has a maximum there."], "structure": {"cell": {"a": 4.3, "c": 10.765}, "sites": [["Sr", "2g", 0, 0.5, 0.2544], ["Pd", "1a", 0, 0, 0], ["Pd", "2g", 0, 0.5, 0.6258], ["Al", "1b", 0.5, 0.5, 0], ["Ge", "1c", 0.5, 0.5, 0.5], ["Ge", "1d", 0, 0, 0.5], ["Ge", "2g", 0, 0.5, 0.862]], "relaxed_in": "r²SCAN", "starting_structure": "a calculated one from the Alexandria database"}, "values": {"mean_charges_e": {"Sr": 1.39, "Pd": -0.78, "Al": 1.5, "Ge": -0.48}, "charges_of_unlike_sites_e": {"Pd1": -0.73, "Pd2": -0.81, "Ge1": 0.06, "Ge2": 0.04, "Ge3": -1.02}, "mean_basin_volumes_Å3": {"Sr": 18.1, "Pd": 21.9, "Al": 10.4, "Ge": 21.7}}, "ground_state": {"method": "r²SCAN", "program": "our DFT code", "energy_above_hull_meV_per_atom": 69, "magnetic_order": "none"}, "run_times": {"this_property": ["Our DFT code, r²SCAN single point with Bader charges (10 atoms, 432 k-points): 44 s on 4 vCPUs (AMD EPYC)."]}}